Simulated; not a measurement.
{"formula": "NdMnPO", "space_group": "P4/nmm", "property": "relaxed structure and formation energy", "method": {"name": "r²SCAN", "program": "our DFT code", "known_error": "On compounds of trivalent lanthanides with 4f in the core in our tests, it missed measured volumes by 1.5% and five formation enthalpies by 0.1 eV per atom on average. Its competing phases and elements may have used one too. Put on one zero, their energies agreed within 0.13 meV per atom in nine of ten, but about one magnetic run in fifty ended in another state."}, "notes": ["A learned potential took the relaxation's first steps, and DFT finished it. No distortion of lower symmetry was looked for, except any that an order of spins or orbitals brings, so the crystal may be unstable against one.", "The hull is built from a list of measured and predicted phases of these elements, in the same method. Most of those were relaxed by a learned potential and then loosely by DFT, which in a few left the potential's cell as it was.", "Our list of phases has no other structure of this formula, so none was compared.", "Nd is calculated as trivalent, with its 4f electrons held in the core, so their moment and levels are left out. Its PAW file is pslibrary's, regenerated with an added f projector that was set by agreement with VASP.", "Holding 4f in the core leaves false steps in formation energy from one lanthanide to the next. In our tests against measurement, and relative to La₂O₃, the sesquioxides in plain r²SCAN are bound too weakly by 0.4 eV for each Pr, 0.25 for Nd and 0.1 for Sm, and too strongly by up to 0.1 for Tb to Er and 0.2 for Tm. Gd's and Lu's, with 4f in the valence, are 0.15 and 0.2 too weak on that scale. The steps are smaller in alloys. The energy above the hull mostly cancels these steps. A frozen 4f shell overstates the lanthanides' contraction. In our r²SCAN tests against measured cells, insulators' volumes were typically 2% too large with Pr or Nd and 1 to 2% too small with Dy to Tm, against 0.5% too large with Y, La or Lu.", "r²SCAN can choose the wrong magnetic order, or give one to a crystal that really has none."], "caution": "Some of these results are doubtful; see the notes after them.", "values": {"formation_energy_eV_per_atom": -2.155, "energy_above_hull_meV_per_atom": 0, "band_gap_eV": 0.85, "gap_is_direct": false, "least_direct_gap_eV": 1.23, "density_g_per_cm3": 5.84, "volume_Å3_per_atom": 17.5, "magnetic_order_without_4f_moments": "antiferromagnetic", "kind_of_order_is_decided_in_this_method": true, "net_moment_without_4f_moments_μB_per_formula_unit": 0.0, "dimensions_of_bonding": 3, "is_polar": false, "nearest_neighbours_Å": {"Nd–O": 2.33, "Mn–P": 2.43}, "neighbours": {"Nd": "4 O at 2.33 Å and 4 P at 3.35 Å", "Mn": "4 P at 2.43 Å and 4 Mn at 2.83 Å [MnP₄ tetrahedron]", "P": "4 Mn at 2.43 Å and 4 Nd at 3.35 Å", "O": "4 Nd at 2.33 Å"}, "shortest_distances_of_other_pairs_Å": {"Nd–Nd": 3.7, "Nd–Mn": 3.75}, "lowest_mixture_of_other_formulas": [{"formula": "Mn2P", "space_group": "Pnma", "share_of_atoms": 0.375, "formation_energy_eV_per_atom": -0.553, "structure_is_by_analogy": true}, {"formula": "Nd2O3", "space_group": "Ia-3", "share_of_atoms": 0.234, "formation_energy_eV_per_atom": -3.616, "structure_is_from": "the Materials Project"}, {"formula": "NdP", "space_group": "Fm-3m", "share_of_atoms": 0.219, "formation_energy_eV_per_atom": -1.793, "structure_is_from": "the Materials Project"}, {"formula": "Nd3O3(PO4)", "space_group": "C2/m", "share_of_atoms": 0.172, "formation_energy_eV_per_atom": -3.445, "structure_is_from": "the Materials Project"}], "energy_above_that_mixture_meV_per_atom": -116}, "structure": {"origin_choice": 2, "cell": {"a": 4.005, "c": 8.728}, "sites": [["Nd", "2c", 0.25, 0.25, 0.3634], ["Mn", "2a", 0.75, 0.25, 0], ["P", "2c", 0.25, 0.25, 0.8416], ["O", "2b", 0.75, 0.25, 0.5]], "relaxed_in": "r²SCAN", "before_relaxation": {"source": "a calculated one from the Materials Project", "space_group": "P4/nmm", "origin_choice": 2, "cell": {"a": 4.105, "c": 8.909}, "sites": [["Nd", "2c", 0.25, 0.25, 0.3702], ["Mn", "2a", 0.75, 0.25, 0], ["P", "2c", 0.25, 0.25, 0.8268], ["O", "2b", 0.75, 0.25, 0.5]]}}, "notes_on_the_results": {"notes": ["Through its 4 P and 4 O, Nd shares faces with 4 Nd, edges with 4 Nd and 4 Mn, and corners with 4 Nd and 8 Mn. Through its 4 P, Mn shares edges with 4 Nd and 4 Mn, and corners with 8 Nd and 4 Mn (Mn–P–Mn 111°).", "The formation energy is relative to double hcp Nd, antiferromagnetic δ-Mn (lower in r²SCAN than its usual form), black P (measured enthalpies usually start from red P or else from white P, which lies higher) and O₂ molecules.", "The Mn₂P in the mixture lies 18 meV per atom below a measured form, which is in space group P-62m (COD 1539073).", "The band gap is indirect, from Γ to A. The least direct gap lies at Z.", "Without a U, the gap in r²SCAN of a compound with moments on an open d shell can be several times too narrow."]}, "run_times": {"relaxation_and_ground_state": ["The learned potential PET-OMat, first guess at the structure, which DFT may not use (8 atoms): 5 s on 4 vCPUs (AMD EPYC).", "Our DFT code, r²SCAN single point, 10 runs (8 atoms, spin-polarised): from 10 s (64 k-points) to 24 s (576 k-points) on 4 vCPUs (AMD EPYC), summing to 2.6 min.", "Our DFT code, r²SCAN single point, 10 runs (spin-polarised, light settings): from 9 s (16 atoms, 196 k-points) to 65 s (32 atoms, 128 k-points) on 16 vCPUs (AMD EPYC), summing to 4.1 min.", "Our DFT code, r²SCAN relaxation, 2 runs (spin-polarised): 21 s (8 atoms, 294 k-points, 8 steps) and 28 s (16 atoms, 160 k-points, 7 steps) on 16 vCPUs (AMD EPYC).", "Our DFT code, r²SCAN relaxation (8 atoms, 128 k-points, spin-polarised, 7 steps): 28 s on 4 vCPUs (AMD EPYC).", "Our DFT code, r²SCAN single point with band energies (8 atoms, 294 k-points, bands at 104 k-points, spin-polarised): 13 s on 16 vCPUs (AMD EPYC).", "Our DFT code, r²SCAN single point with band energies, 2 runs (8 atoms, 294 k-points, spin-polarised): 23 s (bands at 22 k-points) and 31 s (bands at 5 k-points) on 4 vCPUs (AMD EPYC).", "Together these used 99 vCPU-minutes."]}}